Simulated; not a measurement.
{"formula": "Ag3CuS2", "space_group": "I4_1/a", "property": "lattice thermal conductivity", "of": {"temperature_K": 600}, "method": {"name": "the phonons' Boltzmann equation with three-phonon, four-phonon and isotope scattering, and wave-like tunnelling between branches, on forces from r²SCAN", "program": "The DFT code, phono3py 4.13 and FourPhonon 1.3, with our own scripts for the force constants", "known_error": "In our tests near 300 K, some in PBEsol, crystals that were too anharmonic for this method or had imaginary modes came out at 0.3 to 4 times the measured value."}, "notes": ["Ag and Cu are ordered here on sites with like surroundings, over which a real sample may mix them at random. The conductivity is the ordered model's. Scattering by disorder is left out, so the disordered alloy's may be several times lower, above all where it mixes unlike masses.", "An element's sites are numbered in the order in which the structure lists them.", "Wavevectors q are in the reciprocal axes of the conventional cell.", "The remaining notes are on the crystal's structure and ground state.", "r²SCAN puts Cu's and Ag's filled d levels too high, so such a compound's gap is typically 0.6 to 1.1 eV too narrow, and can close."], "caution": "Some of these results are doubtful; see the notes after them.", "values": {"conductivity_W_per_m_K": null}, "structure": {"origin_choice": 2, "cell": {"a": 9.183, "c": 10.935}, "sites": [["Ag", "8c", 0, 0, 0], ["Ag", "16f", 0.1421, 0.0044, 0.5757], ["Cu", "8e", 0, 0.25, 0.4723], ["S", "16f", 0.0145, 0.4847, 0.7776]], "relaxed_in": "r²SCAN", "starting_structure": "a calculated one from the Materials Project"}, "ground_state": {"method": "r²SCAN", "program": "dft", "energy_above_hull_meV_per_atom": 13, "magnetic_order": "none"}, "notes_on_the_results": {"notes": ["The conductivity isn't settled, since in displacements as large as thermal motion's at 600 K the cubic forces are 42.2% of the harmonic ones, and we trust force constants of the lattice at rest only up to 30%. The fitted force constants give no imaginary phonon.", "Its phonons' widths are on average 71.4% of their frequencies, counting none as over 100%, where we trust this perturbation theory only up to 8%. Without four-phonon scattering, whose calculated rates are unsure once they are so high, the mean width would be 36.6%. The solution itself came to 0.38 W/(m K), as a mean over directions. That and the figures below may be far off, and count as no values. In our tests, crystals that were too anharmonic mostly came out at 0.4 to 0.9 times their measured conductivities, but CuI at 4 times. The force constants were fitted to the forces in 58 randomly displaced supercells, with Born charges found by perturbation theory with r²SCAN.", "By direction, the solution came to 0.39 W/(m K) in the plane of a and b, and 0.36 along c.", "The heat capacity is 2.13 MJ/(m³ K). In displacements as large as classical thermal motion's, the cubic forces are 42% of the harmonic ones. The strongest bonds set that figure, which says little of a loosely held atom. Over all the modes, most of which carry little heat, the phonons' widths are on average 71.4% of their frequencies, and would be 36.6% without four-phonon scattering. Four-phonon collisions make 56% of the scattering of those that carry the heat.", "Half of the heat is carried by phonons below 48 cm⁻¹, and nine tenths below 218, in a spectrum that reaches 380 and whose widest gap runs from 314 to 373. Half is carried by free paths of over 0.07 nm, in modes that hold 6.2% of the heat capacity. Half is carried by phonons that are faster than 0.71 km/s, and half by those that live longer than 0.11 ps. These medians follow whichever modes still carry the heat, so more scattering can raise them.", "By frequency, in steps of 50 cm⁻¹ from zero, the shares of the heat are 51, 23, 12, 0, 7 and 3%, with 3% above 300. By branch, counted from the lowest at each wavevector, the first 6 carry 10, 12, 3, 4, 2 and 7%, and the other 66 together 63%.", "These are the 8 modes with the largest shares of the heat on this mesh of 250 wavevectors, each with its number of equivalent wavevectors, its frequency, speed and lifetime, and their joint share: branch 6 at q = (0, 0, 1/5), ×2, 22 cm⁻¹, 3.1 km/s, 0.66 ps, 5.8%; branch 2 at q = (1/5, 0, 0), ×4, 9 cm⁻¹, 1.2 km/s, 1.4 ps, 4.6%; branch 2 at q = (1/5, 0, 1/5), ×8, 11 cm⁻¹, 1.0 km/s, 0.54 ps, 2.1%; branch 9 at q = (1/5, 0, 1/5), ×8, 31 cm⁻¹, 1.3 km/s, 0.25 ps, 1.7%; branch 1 at q = (1/5, 1/5, 1/5), ×8, 10 cm⁻¹, 1.00 km/s, 0.28 ps, 0.9%; branch 4 at q = (2/5, 0, 0), ×4, 19 cm⁻¹, 1.3 km/s, 0.33 ps, 0.8%; branch 2 at q = (0, 0, 1/5), ×2, 7 cm⁻¹, 1.1 km/s, 0.80 ps, 0.8%; branch 1 at q = (0, 0, 1/5), ×2, 7 cm⁻¹, 1.1 km/s, 0.80 ps, 0.8%. The modes nearest Γ also stand for the longer waves that the mesh misses, so their shares, and those of the lowest frequencies, depend on the mesh. The four-phonon rates are sampled at random, so the lifetime and share of a mode that is scattered mostly that way can be far off.", "It would be 6% higher without four-phonon scattering, the same with one isotope of each element, and the same by relaxation times. Tunnelling between modes gives 97% of it, or 0.37 W/(m K), which is left out of the shares of the heat above. In grains of 100 nm, whose walls scatter every phonon, it is 0.38 W/(m K), or 100% as much. That includes 0.37 W/(m K) of tunnelling, which was calculated again with the walls' scattering added to the modes' widths. Of the heat in those grains, tunnelling aside, half is carried below 48 cm⁻¹ and nine tenths below 218, and the lowest three branches carry 25%. With tunnelling, the conductivity within such a grain is 0.39 W/(m K) along a, 0.39 along b and 0.36 along c. Tunnelling isn't calculated again for the mean values without four-phonon scattering and with one isotope of each element, but is held at 0.37 W/(m K).", "By the fitted force constants, the lowest optical mode at Γ is 6 cm⁻¹, moving the atoms mostly perpendicular to c, with 90% of its kinetic energy on Ag (50% on Ag2 and 41% on Ag1); and the lowest mode of the waves that double the cell, at q = (1/2, 1/2, 0), is 12 cm⁻¹, moving the atoms mostly perpendicular to c, with 68% of its kinetic energy on Ag (52% on Ag2 and 16% on Ag1), 17% on S and 15% on Cu. Under 40 cm⁻¹ the fit can be off by tens of cm⁻¹, and can hide a weak instability. A mode can be low because its atoms are heavy, so these shares needn't show which atom is held most loosely.", "At 600 K its phonons are strongly damped. Heat then also shifts their frequencies, which is left out, and can change the value by a third or more.", "In its harmonic spectrum, by frozen waves, a mode at Γ or on the zone's boundary is too soft, beside the calculation's noise, to be sure of its frequency or that it's real.", "The remaining notes are on the crystal's structure and ground state.", "The crystal's relaxation moved far from the starting structure."]}, "run_times": {"this_property": ["Drawing of randomly displaced supercells: 2 s on 4 vCPUs (AMD EPYC).", "r²SCAN single point, 62 runs: from 13 s (72 atoms, 4 k-points) to 95 s (120 atoms, 12 k-points) on 16 vCPUs (AMD EPYC), summing to 34 min.", "r²SCAN DFPT permittivity and Born charges with their ground state (24 atoms, 4×4×4 k-mesh, further k-points of its own for the field's response): 10 min on 4 vCPUs (Intel Xeon Platinum 8259CL).", "phono3py and FourPhonon, phonon Boltzmann transport with three-phonon scattering and randomly sampled four-phonon processes, after a fit of force constants to given forces (24 atoms, 250 three-phonon q-points): 4.5 min on 16 vCPUs (AMD EPYC).", "Together these used 11 vCPU-hours."]}}